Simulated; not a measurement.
{"formula": "K2Ca6Si4O15", "space_group": "P2/c", "property": "point defect", "of": {"defect": "O vacancy", "site": ["O", "4g", 0.2935, 0.4937, 0.9867]}, "method": {"name": "HSE06 supercell at one k-point, with the atoms held where r²SCAN left them after a search in PBEsol, and corrected for its size", "program": "VASP 6.6.1, with our DFT code for the band gap and the permittivities, and pydefect 0.10.1 for the correction", "known_error": "Seven anion vacancies' levels were 0.5 eV from measured ones on average."}, "notes": ["Only the nearest neighbours are listed, so longer bonds may be left out.", "The remaining notes are on the crystal's structure and ground state.", "The gap in r²SCAN is typically 20 to 30% too narrow, by our tests."], "caution": "Some of these results are doubtful; see the notes after them.", "structure": {"cell": {"a": 7.381, "b": 5.544, "c": 17.156, "beta": 90.33}, "sites": [["K", "4g", 0.0265, 0.2474, 0.417], ["Ca", "2e", 0, 0.7034, 0.25], ["Ca", "2f", 0.5, 0.6505, 0.25], ["Ca", "4g", 0.2455, 0.261, 0.5909], ["Ca", "4g", 0.4898, 0.2342, 0.4194], ["Si", "4g", 0.2241, 0.2114, 0.2369], ["Si", "4g", 0.2673, 0.2492, 0.9341], ["O", "2e", 0, 0.2574, 0.25], ["O", "4g", 0.0726, 0.252, 0.8876], ["O", "4g", 0.2464, 0.072, 0.7156], ["O", "4g", 0.2751, 0.0256, 0.9979], ["O", "4g", 0.2732, 0.3903, 0.1646], ["O", "4g", 0.2935, 0.4937, 0.9867], ["O", "4g", 0.3224, 0.3141, 0.3129], ["O", "4g", 0.4473, 0.2075, 0.8806]], "relaxed_in": "r²SCAN", "starting_structure": "a calculated one from the Open Quantum Materials Database"}, "values": {"host_band_gap_eV": 6.66, "stable_charges": [2, 0], "further_charges_may_be_stable": true, "transition_levels": [{"charges": "+2/0", "above_valence_band_eV": 3.9, "below_conduction_band_eV": 2.75}]}, "ground_state": {"method": "r²SCAN", "program": "our DFT code", "energy_above_hull_meV_per_atom": 0, "magnetic_order": "none"}, "notes_on_the_results": {"notes": ["Charges from +2 to 0 were calculated, in a supercell of 108 atoms whose images lie 9.2 Å apart. There, at one mean-value k-point, away from Γ, VASP relaxed eight defect structures with PBEsol, and then, with r²SCAN, the best at each charge that the defect held. A relaxation stops, often at its first step in the second functional, once it is predicted to gain under 4 meV more in the first or 8 meV in the second, and that gain is counted. One that runs out of steps may have up to 50 meV left. The size correction (after Kumagai and Oba) uses a static permittivity of 8.8 to 10.5 by axis. Of three sites it is on the one that is lowest at a charge of +2, by 1.36 and 2.03 eV in PBEsol. Its other charges were started only there, and on another site its levels may differ. Of the eight sites that O has, only three were calculated.", "VASP then ran HSE06 on three of the defect's structures and on the perfect cell, with the atoms held. Those are the states that were stable in r²SCAN or might become so, and the hybrid hasn't tested any other charge. The valence-band top is the perfect cell's highest level, moved by r²SCAN's step from its k-point to the true top, and the gap of 6.7 eV is HSE06's by our DFT code.", "As the Fermi level rises through the gap, the defect's charge goes from +2 to 0. (+2/0) lies 3.90 eV above the valence-band top and 2.75 eV below the conduction-band bottom. It takes more than one electron at once (negative U), and there the charge +1 lies 0.51 eV higher. No negative state was found to be stable in the gap.", "Counting from the valence-band top, the study from r²SCAN's energies, in the same gap, has (+2/0) at 3.82 eV.", "At a charge of +2, one O atom nearby moves 1.2 Å towards the site, and then has 2 Si at 1.68 to 1.75 Å and 1 Ca at 2.37 Å, while one other O atom moves 0.6 Å towards the site. At a charge of 0, its nearest Si (at first 1.64 Å away) moves about 0.2 Å inwards.", "No run was made at a negative charge, since the search stops where PBEsol shows no level of the defect's own for more electrons, so such a state isn't ruled out.", "HSE06 often makes so wide a gap too narrow, by a few tenths of an eV or, in the widest, by over 2 eV, so levels may lie further from one edge or both than is given, and one just inside the true gap may be missed."]}, "run_times": {"this_property": ["Our DFT code, r²SCAN single point (54 atoms, 12 k-points): 25 s on 4 vCPUs (AMD EPYC).", "Our DFT code, HSE06 single point with band energies (54 atoms, 8 k-points, bands at 3 k-points): 7.2 min on 16 vCPUs (AMD EPYC).", "Our DFT code, r²SCAN single point with band energies (54 atoms, 24 k-points, bands at 4 k-points): 17 s on 16 vCPUs (AMD EPYC).", "Our DFT code, r²SCAN DFPT Γ-point phonons, permittivity and Born charges with their ground state (54 atoms, 12 k-points, further k-points of its own for the field's response): 3.1 min on 16 vCPUs (AMD EPYC).", "pydefect, finite-size charge corrections, 10 runs: 2 to 4 s each on 4 vCPUs, summing to 24 s.", "Its runs, timed or not, include those on the perfect crystal, and the semilocal search for the defect's structures."]}}